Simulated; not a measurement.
{"formula": "Nb2IrAu", "space_group": "P4/mmm", "property": "Mössbauer parameters", "of": {"nucleus": "197Au"}, "method": {"name": "r²SCAN", "program": "dft", "known_error": "Those of linear gold(I) were 11 to 38% too small, and those of square-planar gold(III) up to 1.9 mm/s off, most of all where the measured one is near zero."}, "notes": ["Spin–orbit coupling is left out, which can move the gradients at and beside Ir and Au. In our tests it moved some heavy elements' by next to nothing, and Bi's in Bi₂Se₃ by over half.", "The line was fitted to shifts from −1.47 to +2.45 mm/s, so one outside that range may be further off."], "structure": {"cell": {"a": 2.838, "c": 8.241}, "sites": [["Nb", "2g", 0, 0, 0.2329], ["Ir", "1c", 0.5, 0.5, 0], ["Au", "1d", 0.5, 0.5, 0.5]], "relaxed_in": "r²SCAN", "starting_structure": "a calculated one from the Alexandria database"}, "values": {"sites": {"Au": {"isomer_shift_mm_per_s": null, "quadrupole_splitting_mm_per_s": -2.42, "Vzz_1e21_V_per_m2": -22.8, "asymmetry": 0, "Vzz_axis": "along c"}}}, "ground_state": {"method": "r²SCAN", "program": "dft", "energy_above_hull_meV_per_atom": 8, "magnetic_order": "none"}, "notes_on_the_results": {"notes": ["The parameters are for atoms at rest. Velocities are for the γ ray of 77.3 keV. The splitting has the sign of eQVzz, for the ground level's tabulated quadrupole moment Q of +547 mb (Stone, IAEA, INDC(NDS)-0833, 2021).", "At Au the isomer shift comes out as +3.57 mm/s.", "By Löwdin's projections in the DFT code, Au's d orbitals hold 9.55 electrons, and dxy + dx²−y² − (dxz + dyz)/2 − dz² is +0.04, with z along the axis of Vzz. These counts move charge from anions to cations, so they compare only between sites with like neighbours, and to about 0.03 electron. A positive imbalance makes Vzz more positive, but uneven p orbitals, which aren't counted, often outweigh it.", "The isomer shift is against a source in Pt, from the density at the nucleus by a straight line that is fitted to the measured shifts of 12 sites. It misses those by nearly a fifth of their range, so the shift isn't given as a value."]}, "run_times": {"this_property": ["r²SCAN single point with electric field gradients (4 atoms, 15,138 k-points): 74 s on 4 vCPUs (Intel Xeon).", "r²SCAN single point with electric field gradients on a coarser k-mesh as a check (4 atoms, 5,600 k-points): 35 s on 4 vCPUs (Intel Xeon).", "r²SCAN single point (4 atoms, 3,240 k-points): 23 s on 4 vCPUs (AMD EPYC).", "Together these used 8.8 vCPU-minutes."]}}